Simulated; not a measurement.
{"formula": "LaSbO4", "space_group": "P2_1/c", "property": "Mössbauer parameters", "of": {"nucleus": "121Sb"}, "method": {"name": "r²SCAN", "program": "dft", "known_error": "In our tests its isomer shifts missed 16 measured ones by 0.5 mm/s on average, and its quadrupole couplings missed 83 measured ones of various elements, three of them Sb's, by 10% in the median."}, "notes": ["The parameters are for atoms at rest. Velocities are for the γ ray of 37.13 keV. The coupling is eQVzz, for the ground level's tabulated quadrupole moment Q of −543 mb (Stone, IAEA, INDC(NDS)-0833, 2021).", "The isomer shift is against InSb, from the density at the nucleus by a straight line that is fitted to the measured shifts of 16 sites. In our tests that line put InSb itself at +0.47 mm/s, and not at zero. How well it ranks similar crystals hasn't been tested.", "Spin–orbit coupling is left out, which can move the gradients at and beside Sb. In our tests it moved some heavy elements' by next to nothing, and Bi's in Bi₂Se₃ by over half.", "The remaining notes are on the crystal's structure and ground state.", "A crystal with this formula and space group has been made, but this one began from another, predicted structure, and needn't have the same arrangement of atoms.", "The gap in r²SCAN is typically 20 to 30% too narrow, by our tests."], "structure": {"cell": {"a": 7.731, "b": 5.602, "c": 7.785, "beta": 101.72}, "sites": [["La", "4e", 0.1556, 0.2299, 0.404], ["Sb", "4e", 0.3352, 0.7342, 0.2016], ["O", "4e", 0.122, 0.5266, 0.1728], ["O", "4e", 0.1701, 0.5038, 0.6363], ["O", "4e", 0.3319, 0.6567, 0.9488], ["O", "4e", 0.4444, 0.083, 0.7882]], "relaxed_in": "r²SCAN", "starting_structure": "a calculated one from the Alexandria database"}, "values": {"sites": {"Sb": {"isomer_shift_mm_per_s": 8.09, "quadrupole_coupling_mm_per_s": -3.19, "Vzz_1e21_V_per_m2": 7.28, "asymmetry": 0.06, "Vzz_axis": "towards a neighbouring O"}}}, "ground_state": {"method": "r²SCAN", "program": "dft", "energy_above_hull_meV_per_atom": 0, "magnetic_order": "none"}, "notes_on_the_results": {"notes": ["By Löwdin's projections, Sb's valence shell holds 0.98 s and 1.76 p electrons, of which the p orbital along the axis of Vzz holds 0.58 electrons, and the two across it 0.59 each on average. These counts move charge from anions to cations, so they compare only between sites with like neighbours, and to about 0.03 electron. In our tests an imbalance of under 0.2 electron followed the gradient poorly. In a few test crystals an s electron was worth about −19 mm/s of shift, and a p electron +1."]}, "run_times": {"this_property": ["r²SCAN single point with electric field gradients (24 atoms, 120 k-points): 13 s on 16 vCPUs (AMD EPYC).", "r²SCAN single point (24 atoms, 120 k-points): 17 s on 16 vCPUs (AMD EPYC).", "Together these used 8.0 vCPU-minutes."]}}